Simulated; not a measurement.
{"formula": "Ta3Ru4Zn", "space_group": "P4/mmm", "property": "electric field gradients and quadrupole couplings", "method": {"name": "r²SCAN", "program": "dft", "known_error": "In our tests on 74 crystals, 83 quadrupole couplings of various elements lay typically 10% from the measured ones, and within 25% four times in five, though small ones can be far off."}, "notes": ["The gradients are for atoms at rest. Vzz is the tensor's principal value of largest size. A coupling is the size of eQVzz/h, for the isotope's tabulated quadrupole moment Q (Stone, IAEA, INDC(NDS)-0833, 2021). A site's number counts its element's sites in the structure's order.", "Spin–orbit coupling is left out, which can move the gradients at and beside Ta. In our tests it moved some heavy elements' by next to nothing, and Bi's in Bi₂Se₃ by over half."], "caution": "Some of these results are doubtful; see the notes after them.", "structure": {"cell": {"a": 4.406, "c": 6.211}, "sites": [["Ta", "1a", 0, 0, 0], ["Ta", "1b", 0, 0, 0.5], ["Ta", "1c", 0.5, 0.5, 0], ["Ru", "4i", 0, 0.5, 0.2515], ["Zn", "1d", 0.5, 0.5, 0.5]], "relaxed_in": "r²SCAN", "starting_structure": "a guess, made by putting other elements into another crystal's structure, and relaxing or resizing it with learned potentials"}, "values": {"sites": {"Ta1": {"Vzz_1e21_V_per_m2": -1.44, "asymmetry": 0.0, "isotope": "181Ta", "quadrupole_coupling_size_MHz": 110, "highest_NQR_line_MHz": 23.6}, "Ta2": {"Vzz_1e21_V_per_m2": -12.8, "asymmetry": 0.0, "isotope": "181Ta", "quadrupole_coupling_size_MHz": 977, "highest_NQR_line_MHz": 209}, "Ta3": {"Vzz_1e21_V_per_m2": 15.7, "asymmetry": 0.0, "isotope": "181Ta", "quadrupole_coupling_size_MHz": 1206, "highest_NQR_line_MHz": 258}, "Ru": {"Vzz_1e21_V_per_m2": 1.21, "asymmetry": 0.37, "isotope": "101Ru", "quadrupole_coupling_size_MHz": 13.5, "highest_NQR_line_MHz": 3.95}, "Zn": {"Vzz_1e21_V_per_m2": 0.25, "asymmetry": 0.0, "Vzz_axis": "along c", "isotope": "67Zn", "quadrupole_coupling_size_MHz": 0.725, "highest_NQR_line_MHz": 0.217}}}, "ground_state": {"method": "r²SCAN", "program": "dft", "energy_above_hull_meV_per_atom": 0, "magnetic_order": "none"}, "notes_on_the_results": {"notes": ["At Ta1, Ta2, Ta3 and Ru, a coarser mesh of k-points may change the gradient by up to a quarter, or by 0.04 × 10²¹ V/m² where it is small."]}, "run_times": {"this_property": ["r²SCAN single point with electric field gradients (8 atoms, 3,042 k-points): 17 s on 16 vCPUs (AMD EPYC).", "r²SCAN single point with electric field gradients (8 atoms, 1,536 k-points): 29 s on 4 vCPUs (AMD EPYC).", "Together these used 6.5 vCPU-minutes."]}}